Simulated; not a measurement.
{"formula": "FrZnCmTe3", "space_group": "Cmcm", "property": "refractive index and optical absorption", "method": {"name": "r²SCAN+rVV10 by independent particles, moved to HSE06's gap, without excitons, local fields, phonons or spin–orbit coupling", "program": "dft", "known_error": "We have no test on magnets, and in our tests on 54 other crystals with direct gaps over 1.2 eV, it missed the refractive index measured below the gap by 3% on average."}, "notes": ["In a magnet one shift for all transitions is crude, and those within an ion's own shell, which colour many such crystals, are missing. If p, d or f levels of Cm and Te form a band edge, spin–orbit coupling mixes them, which can brighten a weak or forbidden transition, though not one that parity forbids, and can shrink the spread between polarisations. r²SCAN+rVV10 misplaces the f levels of Cm, so the transitions from or to them are unreliable.", "The onsets share the error of HSE06's gap. We have no test on such magnets, and in our tests on four magnetic dioxides of actinides HSE06 missed the measured gap by 0.3 eV on average.", "The remaining notes are on the crystal's structure and ground state.", "Nearly all the compounds of Cm and Fr from which the hull is built are copies of like elements' compounds, so a missing competing phase is likelier than usual.", "The gap in r²SCAN+rVV10 is typically 20 to 30% too narrow, by our tests.", "With spin–orbit coupling a gap in r²SCAN+rVV10 is usually too narrow, so it needn't be nearer the real one than the gap without.", "r²SCAN+rVV10 can choose the wrong magnetic order, or give one to a crystal that really has none."], "caution": "Some of these results are doubtful; see the notes after them.", "values": {"refractive_index_at_long_wavelengths": 2.56, "electronic_permittivity": 6.55, "refractive_index_at_589_nm": 2.86, "refractive_index_at_589_nm_by_polarisation": {"along a": 2.95, "along b": 2.67, "along c": 2.94}, "birefringence_at_long_wavelengths": 0.171, "birefringence_at_589_nm": 0.279, "abbe_number": null, "onset_of_direct_absorption_at_1_per_μm_eV": 2.43, "onset_above_band_gap_eV": 0.27, "onset_of_direct_absorption_at_10_per_μm_eV": 2.78, "direct_absorption_at_589_nm_per_μm": 0, "efficiency_of_an_ideal_solar_cell_0.5_μm_thick_by_direct_absorption_percent": 13.1}, "structure": {"cell": {"a": 4.439, "b": 17.046, "c": 11.816}, "sites": [["Fr", "4c", 0, 0.2579, 0.25], ["Zn", "4c", 0, 0.5408, 0.25], ["Cm", "4a", 0, 0, 0], ["Te", "4c", 0, 0.9443, 0.25], ["Te", "8f", 0, 0.3775, 0.5602]], "relaxed_in": "r²SCAN+rVV10", "starting_structure": "a guess, made by putting other elements into another crystal's structure, with its cell estimated from like compounds, by learned potentials and a fit to DFT's volumes"}, "ground_state": {"method": "r²SCAN+rVV10", "program": "dft", "energy_above_hull_meV_per_atom": 0, "magnetic_order": "antiferromagnetic"}, "notes_on_the_results": {"notes": ["Every transition is moved up by 0.36 eV, which makes the least direct gap 2.16 eV, as in HSE06. That is also its band gap.", "The transition across r²SCAN+rVV10's least direct gap is weak: its Kane energy 2|p|²/m is 0.06 eV, as a mean over polarisations (0.19 along a, 0.00 along b and 0.00 along c). The first transition at that point whose mean Kane energy is 1 eV or more lies 0.33 eV higher.", "Some polarisation reaches 1 per μm at 2.32 eV, and at 2.49 eV all of them do, a spread of 0.17 eV. By axis, it is first reached at 2.32 eV along a, 2.49 eV along b and 2.48 eV along c.", "Up to 9 eV, the mean ε₂, smoothed by 0.1 eV, has peaks of 9.4 at 4.0 eV and 9.0 at 5.7 eV.", "The mean index rises by 0.4037 from 656 to 486 nm, for an Abbe number of 4.6, which doesn't count, since the crystal absorbs at or near those wavelengths.", "Sunlight (AM1.5G) offers 11.4 mA/cm² above the band gap of 2.16 eV, of which a film 500 nm thick on a mirror, with no reflection at its front, absorbs 7.7. With only the radiative loss of a perfect absorber with that gap, a film's efficiency would be 13.1%.", "Spin–orbit coupling, which is left out, narrows the band gap by an estimated 0.27 eV, and may move the onsets by as much. The absorption at 589 nm could then be much stronger.", "The remaining notes are on the crystal's structure and ground state.", "The ground state's band edges weren't searched for again with spin–orbit coupling, so its gap with that may be too wide."]}, "run_times": {"this_property": ["HSE06 single point with band energies (24 atoms, 4 k-points, bands at 3 k-points, spin-polarised): 12 min on 32 vCPUs (Intel Xeon).", "PBEsol+U single point (24 atoms, 4 k-points, spin-polarised): 75 s on 4 vCPUs (Intel Xeon).", "HSE06 single point (24 atoms, 4 k-points, spin-polarised): 6.2 min on 32 vCPUs (Intel Xeon).", "r²SCAN+rVV10 single point with independent-particle optics, 2 runs (24 atoms, 72 k-points, spin-polarised): 3.7 min (1 k-point for the optics, 98 empty bands) and 4.9 h (198 empty bands, k·p interpolation between the k-points) on 16 vCPUs (Intel Xeon).", "Together these used 89 vCPU-hours."]}}